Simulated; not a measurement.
{"formula": "CaZr4Pd5", "space_group": "P4/mmm", "property": "relaxed structure and formation energy", "method": {"name": "r²SCAN", "program": "dft", "known_error": "On alloys and other crystals with few anions or none in our tests, it missed measured formation enthalpies by 0.05 eV per atom and volumes by 1.5% on average. Its competing phases and elements may have used any of our builds. Put on one zero, their energies agreed within 0.13 meV per atom in nine of ten, but about one magnetic run in fifty ended in another state."}, "notes": ["A learned potential took the relaxation's first steps, and DFT finished it. No distortion of lower symmetry was looked for, except any that an order of spins or orbitals brings, so the crystal may be unstable against one.", "The hull is built from a list of measured and predicted phases of these elements, in the same method. Most of those were relaxed by a learned potential and then loosely by DFT, which in a few left the potential's cell as it was.", "In our tests the cohesive energies of 22 transition metals missed by 0.4 eV per atom on average, and a compound carries its elements' errors in proportion.", "The states at the Fermi level are averaged over about 0.1 eV.", "A label such as Zr1 counts that element's sites, in the structure's order.", "Our list of phases has no other structure of this formula, so none was compared."], "values": {"formation_energy_eV_per_atom": -0.622, "energy_above_hull_meV_per_atom": 61, "cohesive_energy_eV_per_atom": 5.16, "band_gap_eV": 0.0, "states_at_fermi_level_per_eV_per_atom": 0.77, "unenhanced_sommerfeld_coefficient_mJ_per_K2_per_mol_of_atoms": 1.8, "density_g_per_cm3": 7.98, "volume_Å3_per_atom": 19.51, "magnetic_order": "none", "dimensions_of_bonding": 3, "is_polar": false, "nearest_neighbours_Å": {"Zr–Pd": 2.77, "Ca–Pd": 3.26}, "neighbours": {"Ca": "8 Pd at 3.26 Å, 4 Ca at 3.45 Å and 2 Zr at 3.50 Å", "Zr1": "8 Pd (4 at 2.77 and 4 at 2.95 Å), 5 Zr (1 at 3.19 and 4 at 3.45 Å) and 1 Ca at 3.50 Å", "Zr2": "8 Pd at 2.88 Å and 6 Zr (1 at 3.05, 1 at 3.19 and 4 at 3.45 Å)", "Pd1": "8 Zr at 2.88 Å and 2 Pd at 3.06 Å", "Pd2": "4 Zr at 2.77 Å, 5 Pd (1 at 2.99 and 4 at 3.45 Å) and 4 Ca at 3.26 Å", "Pd3": "8 Zr (4 at 2.88 and 4 at 2.95 Å) and 2 Pd at 2.99 and 3.06 Å"}, "lowest_mixture_of_other_formulas": [{"formula": "ZrPd", "space_group": "Cmcm", "share_of_atoms": 0.6, "formation_energy_eV_per_atom": -0.68, "structure_is_from": "the Materials Project"}, {"formula": "CaZrPd2", "space_group": "P4/mmm", "share_of_atoms": 0.4, "formation_energy_eV_per_atom": -0.688, "structure_is_from": "OQMD"}], "energy_above_that_mixture_meV_per_atom": 61}, "structure": {"cell": {"a": 3.446, "c": 16.429}, "sites": [["Ca", "1a", 0, 0, 0], ["Zr", "2g", 0, 0, 0.2128], ["Zr", "2g", 0, 0, 0.4071], ["Pd", "1d", 0.5, 0.5, 0.5], ["Pd", "2h", 0.5, 0.5, 0.132], ["Pd", "2h", 0.5, 0.5, 0.3138]], "relaxed_in": "r²SCAN", "before_relaxation": {"source": "a calculated one from the Alexandria database", "space_group": "P4/mmm", "cell": {"a": 3.472, "c": 16.447}, "sites": [["Ca", "1a", 0, 0, 0], ["Zr", "2g", 0, 0, 0.213], ["Zr", "2g", 0, 0, 0.4069], ["Pd", "1d", 0.5, 0.5, 0.5], ["Pd", "2h", 0.5, 0.5, 0.1301], ["Pd", "2h", 0.5, 0.5, 0.3127]]}}, "notes_on_the_results": {"notes": ["The formation energy is relative to fcc Ca, ω-Zr (lower in r²SCAN than its usual form) and fcc Pd (ferromagnetic in r²SCAN, unlike the real metal; the moments lower that metal by about 10 meV per Pd atom).", "No lower state came from starting with parallel or opposed spins. The first, coarse run had moments, which died in the relaxation."]}, "run_times": {"relaxation_and_ground_state": ["The learned potential PET-MAD, first guess at the structure, which DFT may not use (10 atoms): 11 s on 4 vCPUs (AMD EPYC).", "r²SCAN single point, 18 runs (10 atoms): from 10 s (196 k-points, light settings) to 39 s (196 k-points, spin-polarised, light settings) on 4 vCPUs (AMD EPYC), summing to 6.8 min.", "r²SCAN single point, 4 runs (20 atoms, spin-polarised, light settings): from 16 s (98 k-points) to 24 s (128 k-points) on 16 vCPUs (AMD EPYC), summing to 80 s.", "r²SCAN relaxation, 3 runs (10 atoms, 6 steps): from 18 s (484 k-points) to 27 s (256 k-points, spin-polarised) on 16 vCPUs (AMD EPYC), summing to 68 s.", "r²SCAN single point with band energies (10 atoms, 256 k-points, bands at 126 k-points): 12 s on 16 vCPUs (AMD EPYC).", "Together these used 70 vCPU-minutes."]}}